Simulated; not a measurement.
{"formula": "CoSeO4·5H2O", "space_group": "P-1", "property": "orbital make-up of the electronic states", "method": {"name": "r²SCAN+U+rVV10 (U = 2.3 eV on Co), with Löwdin's projections of the states", "program": "our DFT code", "known_error": "In our tests on eleven compounds of Cr to Ni, VASP's U, which acts on other orbitals than our DFT code's, gave the d states 1 to 9 points more of the valence edge, in one made the lowest empty state another band's, and moved the d states' centre up by up to 0.4 eV and the anion's p down by up to 0.6 in the five where those were compared, while another choice of orbitals often changes a share by 10 to 60% of itself."}, "notes": ["Our DFT code projects the states on free atoms' orbitals, made orthogonal by Löwdin's method, and our own script averages over energy, so counts and shares are approximate.", "A shell's centre is the mean energy of the middle 80% of its filled states, over all its element's atoms, and its marks are the means around their 10% and 90% points. Its count includes its share of the bonds, so a formally empty shell has one too.", "What a shell has below the lowest energy that is counted, as in the 2s bands of N, O and F, is left out, so its count can be short.", "Energies are from the valence-band top, and states are counted down to −12 eV. A shell may have gaps between its marks, so its centre is a mean and needn't be a level. Weight in a distant band can pull a mark far out, and the centre too.", "The U lowers the filled states of the shell that it acts on and raises the empty ones, so these figures depend on its size.", "The shares of the highest filled and the lowest empty state are means over any states that are degenerate with them. Those within 0.3 eV can differ, since a flatter band nearby can outweigh that state.", "The rest of the states lies in shells that aren't named, such as most elements' outer s, or in no orbital, as between the atoms. At the lowest empty state it is so large that the named shells are a poor description. Most metals' empty p shells aren't projected on, so their neighbours' counts and shares take in part of that weight.", "These states are calculated without spin–orbit coupling, which would split Se 4p.", "The remaining notes are on the crystal's structure and ground state.", "In our tests on oxides, the gap in r²SCAN with a U missed measured ones by 0.5 eV on average, and was about as often too wide as too narrow.", "r²SCAN+U+rVV10 can choose the wrong magnetic order, or give one to a crystal that really has none."], "caution": "The crystal's structure or ground state is in some doubt; see the notes after the results.", "values": {"filled_shells": {"Co 3d": {"electrons_per_atom": 7.2, "centre_eV": -2.06, "lower_mark_eV": -5.3, "upper_mark_eV": -0.2}, "H 1s": {"electrons_per_atom": 0.4, "centre_eV": -7.58, "lower_mark_eV": -8.4, "upper_mark_eV": -4.7}, "Se 4p": {"electrons_per_atom": 1.4, "centre_eV": -6.27, "lower_mark_eV": -7.5, "upper_mark_eV": -4.2}, "O 2p": {"electrons_per_atom": 5.0, "centre_eV": -3.95, "lower_mark_eV": -8.0, "upper_mark_eV": -1.6}}, "shares_within_0.3_eV_of_the_valence_band_top_percent": {"Co 3d": 86, "O 2p": 13, "the rest": 1}, "shares_within_0.3_eV_of_the_conduction_band_bottom_percent": {"Co 3d": 32, "O 2p": 21, "H 1s": 13, "the rest": 35}, "shares_of_the_highest_filled_state_percent": {"Co 3d": 78, "O 2p": 21, "the rest": 1}, "shares_of_the_lowest_empty_state_percent": {"O 2p": 22, "H 1s": 19, "Co 3d": 13, "the rest": 47}, "other_spins_edge_below_the_valence_band_top_eV": 0.35, "other_spins_edge_above_the_conduction_band_bottom_eV": 0.07, "top_and_bottom_have_opposite_spins": false}, "structure": {"cell": {"a": 6.16, "b": 6.263, "c": 10.449, "alpha": 76.25, "beta": 81.85, "gamma": 70.98}, "sites": [["Co", "1a", 0, 0, 0], ["Co", "1g", 0, 0.5, 0.5], ["H", "2i", 0.109, 0.1583, 0.709], ["H", "2i", 0.1052, 0.3138, 0.0949], ["H", "2i", 0.1681, 0.6217, 0.8865], ["H", "2i", 0.2244, 0.7889, 0.5108], ["H", "2i", 0.2694, 0.9393, 0.298], ["H", "2i", 0.2451, 0.6087, 0.6475], ["H", "2i", 0.3015, 0.1062, 0.3772], ["H", "2i", 0.3453, 0.1596, 0.6293], ["H", "2i", 0.3497, 0.1743, 0.8711], ["H", "2i", 0.4399, 0.898, 0.8945], ["Se", "2i", 0.3569, 0.5279, 0.2109], ["O", "2i", 0.0279, 0.7321, 0.9163], ["O", "2i", 0.1451, 0.6922, 0.5754], ["O", "2i", 0.1753, 0.7909, 0.1733], ["O", "2i", 0.1796, 0.1961, 0.6209], ["O", "2i", 0.2922, 0.4109, 0.3646], ["O", "2i", 0.3055, 0.0328, 0.9018], ["O", "2i", 0.3523, 0.3645, 0.1104], ["O", "2i", 0.3476, 0.9436, 0.3715], ["O", "2i", 0.3822, 0.4479, 0.7967]], "relaxed_in": "r²SCAN+U+rVV10 (U = 2.3 eV on Co)", "starting_structure": "a calculated one from the Materials Project"}, "ground_state": {"method": "r²SCAN+U+rVV10", "program": "our DFT code", "energy_above_hull_meV_per_atom": 0, "magnetic_order": "ferromagnetic", "kind_of_order_is_decided_in_this_method": false}, "notes_on_the_results": {"notes": ["The remaining notes are on the crystal's structure and ground state.", "The magnetic order is undecided, since the lowest states are too close to rank with confidence.", "The electrons with a U may settle in several states, and this is the lowest that a search found in this cell."]}, "run_times": {"this_property": ["Our DFT code, r²SCAN+U+rVV10 single point with density of states (42 atoms, 75 k-points, 600-point k-mesh for the density of states, spin-polarised): 4.5 min on 16 vCPUs (Intel Xeon)."]}}